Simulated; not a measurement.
{"material": "amorphous Ta₈₂Si₁₈ oxide", "family": "amorphous high-κ oxides", "design": {"base": "Ta", "second": "Si", "second_percent": 18, "third": null, "third_percent": 0, "fourth": null, "fourth_percent": 0, "nitrogen": 0}, "nominal_atomic_percent": {"O": 70.67, "Si": 5.28, "Ta": 24.05}, "method": "The learned potential PET-MAD-S 1.6 cooled 6 melts of about 100 atoms (starting temperature 4100 to 4500 K) at 90 to 98 K/ps, with its pressure corrected to DFT's, to 45% of their starting temperature, and then to 300 K in a few ps. r²SCAN+rVV10 then relaxed each glass's atoms and volume at 0 K. Springs kept the hot anions from pairing. So fast a quench leaves more disorder than a real glass has, and the composition may really crystallise or unmix. VASP then calculated the cells in r²SCAN+rVV10 at one k-point, without spin. A learned potential proposes how the ions follow a strain or a field, and directions in which it slides are pinned. That can leave one cell's modulus a fifth too high. The moduli are Voigt's averages, an upper bound. Neighbours are counted within 1.32 times the cation's usual distance to its three nearest anions, and their means are over the cations. The mean bond length averages each kind of bond's median. The formation energy is from the elements' crystals and molecules, with no correction. The electrons' responses are plain r²SCAN's. The spectrum is of independent electrons on a finer mesh, with the empty bands raised by HSE06's shift. Tauc's line is fitted where α is 30,000 to 200,000 per cm, and no gap is given where it ends well below the cells' lowest transitions. The index is at 633 nm, from ε∞ in a finite field, with that spectrum's dispersion.", "check_against_measurements": {"summary": "Against measurements on dense films and bulk glasses of oxides and oxynitrides, this method's mean error, and its root-mean-square error in a change, were: density 1% low and 5% (45 cases); Young's modulus 18% low and 21% (29 cases); index 1% high and 3% (34 cases); dielectric constant κ 3% low and 37% (76 cases); Tauc gap 13% low and 23% (31 cases, and 1 with no value). Over amorphous materials of all sorts, they were 1% high and 2% for 50 bond lengths, and 1% high and 13% for 53 coordination numbers. No formation energy or thermal conductivity was compared.", "properties": {"density": {"bar": "met", "least_change_taken_as_resolved": "12%"}, "Young's modulus": {"bar": "missed, with an error in a change of 21% (23% among films), against a bar of 11% and 64% for predicting no change", "least_change_taken_as_resolved": "26%"}, "refractive index": {"bar": "missed, with an error in a change of 4.1% among films, against a bar of 3.5% and 19% for predicting no change", "least_change_taken_as_resolved": "7%"}, "dielectric constant κ": {"bar": "missed, with an error in a change of 37% (45% among films), against a bar of 15% and 90% for predicting no change", "least_change_taken_as_resolved": "57%"}, "Tauc gap": {"bar": "missed, with an error in a change of 23%, against a bar of 9% and 39% for predicting no change", "least_change_taken_as_resolved": "26%"}, "mean bond length": {"bar": "missed, with an error in a change of 2.7% among films, against a bar of 2% and 22% for predicting no change", "least_change_taken_as_resolved": "4%"}, "mean coordination number": {"bar": "missed, with an error in a change of 13% (15% among films), against a bar of 10% and 69% for predicting no change", "least_change_taken_as_resolved": "17%"}}}, "density_g_per_cm3": {"mean": 6.482, "standard_error": 0.111, "cells": 6}, "youngs_modulus_gpa": {"mean": 78.503, "standard_error": 6.675, "cells": 5}, "refractive_index": {"mean": 1.972, "standard_error": 0.026, "cells": 4}, "static_dielectric_constant": {"mean": 13.859, "standard_error": 1.147, "cells": 4}, "tauc_gap_ev": {"mean": 4.825, "standard_error": 0.008, "cells": 4}, "mean_coordination": {"mean": 5.189, "standard_error": 0.054, "cells": 6}, "mean_bond_length_angstrom": {"mean": 1.897, "standard_error": 0.003, "cells": 6}, "formation_energy_ev_per_atom": {"mean": -3.0, "standard_error": 0.005, "cells": 6}, "neighbours": {"O": {"Si": {"number": 0.294, "median_distance_angstrom": 1.624}, "Ta": {"number": 1.858, "median_distance_angstrom": 1.94}}, "Si": {"O": {"number": 4.0, "median_distance_angstrom": 1.624}}, "Ta": {"O": {"number": 5.444, "median_distance_angstrom": 1.94}}}, "spectrum": {"note": "Near and below the gap it includes the defect states that so fast a quench leaves.", "photon_energy_ev": [3.8, 4.3, 4.8, 5.3, 5.8, 6.3, 6.8, 7.3, 7.8], "epsilon_2": [0.0, 0.0, 0.028, 0.693, 2.53, 4.235, 4.792, 4.672, 4.13]}, "notes_on_the_results": {"remarks": ["Cell 6 gave no elastic constants. They came out unstable, which this method's noise can cause.", "HSE06's highest filled and lowest empty levels at Γ, which may be a defect's, lie 4.75, 4.78, 5.07, 4.83 eV apart in the cells. It puts the six levels on each side of the gap 1.06 eV further apart, on average, than r²SCAN does.", "Tauc's line is fitted to the cells' mean r²SCAN spectrum of independent electrons, raised by that much, where α is 30,000 to 200,000 cm⁻¹. α first reaches 10,000 cm⁻¹ at 5.00 eV and 100,000 cm⁻¹ at 5.40 eV.", "The cells' own indices are 1.905, 2.020, 2.007, 1.954, and those cells' mean density is 6.451 g/cm³."]}, "run_times": ["melt and quench on the learned potential PET-MAD-S 1.6, 6 runs (99 to 102 atoms): 7,066 to 9,658 s each on 4 vCPUs (AMD EPYC).", "r²SCAN+rVV10 relaxation in VASP, 6 runs (99 to 102 atoms): 290 to 2,780 s each on 16 vCPUs (AMD EPYC, Intel Xeon).", "r²SCAN response to a field in VASP, 4 runs (99 to 102 atoms): 1,346 to 3,065 s each on 16 vCPUs (AMD EPYC, Intel Xeon).", "r²SCAN response to a field in VASP (again, by damped steps, as the Born charges had missed their sum rule), 2 runs (99 atoms): 4,048 to 5,493 s each on 16 vCPUs (AMD EPYC).", "r²SCAN+rVV10 force constants in VASP, 4 runs (99 to 102 atoms): 420 to 906 s each on 16 vCPUs (AMD EPYC, Intel Xeon).", "r²SCAN+rVV10 elastic constants in VASP, 5 runs (99 to 102 atoms): 824 to 1,738 s each on 16 vCPUs (AMD EPYC, Intel Xeon).", "HSE06 levels in VASP, 4 runs (99 to 102 atoms): 194 to 298 s each on 16 vCPUs (AMD EPYC, Intel Xeon).", "r²SCAN optical spectrum in VASP, 4 runs (99 to 102 atoms): 552 to 1,237 s each on 16 vCPUs (AMD EPYC, Intel Xeon).", "r²SCAN+rVV10 elastic constants in VASP, with no result: 1,776 s on 16 vCPUs (AMD EPYC)."]}